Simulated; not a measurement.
{"formula": "Hf6O", "space_group": "P-31m", "property": "electric field gradients and quadrupole couplings", "method": {"name": "r²SCAN", "program": "dft", "known_error": "In our tests on 74 crystals, 83 quadrupole couplings of various elements lay typically 10% from the measured ones, and within 25% four times in five, though small ones can be far off."}, "notes": ["The gradients are for atoms at rest. Vzz is the tensor's principal value of largest size. A coupling is the size of eQVzz/h, for the isotope's tabulated quadrupole moment Q (Stone, IAEA, INDC(NDS)-0833, 2021).", "Spin–orbit coupling is left out, which can move the gradients at and beside Hf. In our tests it moved some heavy elements' by next to nothing, and Bi's in Bi₂Se₃ by over half."], "caution": "Some of these results are doubtful; see the notes after them.", "values": {"sites": {"Hf": {"Vzz_1e21_V_per_m2": -7.04, "asymmetry": 0.93, "isotope": "177Hf", "quadrupole_coupling_size_MHz": 574, "highest_NQR_line_MHz": 112}, "O": {"Vzz_1e21_V_per_m2": -0.23, "asymmetry": 0.0, "Vzz_axis": "along c", "isotope": "17O", "quadrupole_coupling_size_MHz": 0.145, "highest_NQR_line_MHz": 0.044}}}, "structure": {"cell": {"a": 5.555, "c": 5.096}, "sites": [["Hf", "6k", 0.3325, 0, 0.2569], ["O", "1a", 0, 0, 0]], "relaxed_in": "r²SCAN", "starting_structure": "a guess, made by putting other elements into another crystal's structure, and relaxing or resizing it with learned potentials"}, "ground_state": {"method": "r²SCAN", "program": "dft", "energy_above_hull_meV_per_atom": 10, "magnetic_order": "none"}, "notes_on_the_results": {"notes": ["By Löwdin's projections, O's p orbital along the axis of Vzz holds 1.64 electrons, and the two across it 1.63 each on average. These counts move charge from anions to cations, so they compare only between sites with like neighbours, and to about 0.03 electron. In our tests an imbalance of under 0.2 electron followed the gradient poorly.", "At Hf, a coarser mesh of k-points may change the gradient by up to a quarter, or by 0.04 × 10²¹ V/m² where it is small.", "Where the asymmetry is near 1, Vzz's sign and axis say little.", "The remaining notes are on the crystal's structure and ground state.", "The crystal lies 10 meV per atom above another structure of this formula, one built by analogy with a form of Ti₆O, in space group P-31c."]}, "run_times": {"this_property": ["r²SCAN single point with electric field gradients, 2 runs (7 atoms): 18 s (3,600 k-points) and 19 s (1,872 k-points) on 16 vCPUs (AMD EPYC).", "r²SCAN single point (7 atoms, 768 k-points): 29 s on 4 vCPUs (AMD EPYC).", "Together these used 12 vCPU-minutes."]}}